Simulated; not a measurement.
{"material": "amorphous Sc₀.₆Ti₀.₄O₁.₇ on Si", "family": "amorphous insulators on silicon, germanium and other cubic channels", "design": {"channel": "Si", "host": "Sc", "guest": "Ti", "share": 0.4, "nitrogen": 0}, "what": "one periodic stack of amorphous Sc₀.₆Ti₀.₄O₁.₇ and Si(001), with two interfaces", "formula": "Sc26Ti17O89Si88", "method": "A stack is periodic, with two abrupt interfaces on Si(001), and has no native oxide, interlayer, hydrogen or fixed charge. The insulator has just enough extra anions to take the electrons of the faces' cut bonds. The insulator was melted and quenched between the faces by the learned potential PET-MAD, with every mass set to 25 u, under restraints that keep the channel whole, its back bonds free of anions, the anions apart and the film unpolarised. Then r²SCAN relaxed it for up to about eight steps at one k-point, with the channel's inner planes held, and lined up the two sides by the potentials at their atoms. The insulator's edges are medians over 6 cells of the glass alone, which PET-MAD quenched and r²SCAN relaxed. They are from PBE0 with 1/ε∞ of exact exchange, in one snapshot of PET-MAD's zero-point and 300 K vibrations. The channel's edges are HSE06's at r²SCAN's lattice, with the valence edge raised as spin–orbit coupling raises r²SCAN's. The code is our DFT code, but for the channel's lattice and spin–orbit shift and the glass's ε∞, which are VASP's.", "check_against_measurements": {"summary": "This method failed its check, against internal photoemission from one group on 12 channels and photoemission from seven groups on silicon. Between channels, a change in the insulator's conduction edge over the channel's valence edge was 0.68 eV off (root mean square), where 0.5 was allowed and predicting no change gives 0.70. A change of insulator was 0.69 eV off for electrons, against 0.64, and 0.87 for holes, against 0.92. Without silica, both were about twice as far off as predicting no change. Against internal photoemission, the conduction edges of insulators other than silica lay 0.5 eV too low on silicon, on average, and 0.5 eV too high on germanium. Barriers for holes were 0.7 eV too high on average, and Al₂O₃'s and HfO₂'s on silicon 0.9 to 2.3 eV too high. Nine of the alloy channels weren't compared, SiGe among them. The channel's gap, which the barrier for electrons subtracts, is unchecked, as are the density, the permittivity and the bonds.", "properties": {}}, "caveats": ["The potential feels no long-range field, and it sets where the ions near the interface end up, and so the interface's dipole. Melting eight pairs again in r²SCAN moved their mean barriers by up to 0.7 eV, and the standard errors leave that out.", "A stack has a gap if r²SCAN gives it over 0.3 eV at its one k-point. The others are averaged in, and the mean is unsound if they are the majority.", "By our own rule, a cell is partly crystallised if its cations' strongest Bragg peak is over half a perfect crystal's. Glassy ones have 0.15 to 0.4 of it, and some lie between.", "The hybrid's gaps of these glasses can miss those of real films by about 2 eV either way. Silica's is 9.9 eV against a measured 8.9 (Afanas'ev and Stesmans, 2000)."], "against_photoemission": "This very pair wasn't compared. In the check's Sc₂O₃ on Si, the insulator's conduction edge over the channel's valence edge is 0.33 eV below one group's measured value, and the barrier for holes is 0.51 eV above what follows from that group's gap of the insulator. This design may miss by another amount.", "this_stack": {"electron_barrier_ev": 0.525, "hole_barrier_ev": 3.589, "r2scan_gap_at_one_k_point_ev": 0.444}, "mean_of_all_stacks": {"electron_barrier_ev": 0.532, "hole_barrier_ev": 3.584, "percent_with_a_gap": 70.0}, "partly_crystallised": false, "strongest_bragg_peak_of_the_cations": 0.187, "mean_atom_of_the_channel_faces": {"bonds_to_insulator_anions": 2.0, "bonds_to_insulator_cations": 0.0, "bonds_along_the_face": 0.0, "share_with_under_four_bonds": 0.0}, "largest_force_left_ev_angstrom": 0.114, "quench_ps": 14.1, "structure_from_learned_potential": {"lattice_angstrom": [[10.88, 0.0, 0.0], [0.0, 10.88, 0.0], [0.0, 0.0, 30.699]], "sites_fractional": [["Si", 0.9711, 0.9855, 0.4501], ["Si", 0.2771, 0.272, 0.4427], ["Si", 0.032, 0.5041, 0.441], ["Si", 0.227, 0.7204, 0.4513], ["Si", 0.5186, 0.0189, 0.4422], ["Si", 0.7267, 0.2238, 0.4441], ["Si", 0.4887, 0.4751, 0.4462], ["Si", 0.7577, 0.7838, 0.4462], ["Si", 0.1376, 0.373, 0.3954], ["Si", 0.3775, 0.1261, 0.3984], ["Si", 0.1234, 0.874, 0.4068], ["Si", 0.3763, 0.6243, 0.4039], ["Si", 0.6255, 0.3707, 0.3994], ["Si", 0.8744, 0.1225, 0.4003], ["Si", 0.6271, 0.8813, 0.3965], ["Si", 0.8719, 0.6237, 0.4054], ["Si", 0.0, 0.2491, 0.3555], ["Si", 0.2466, 0.9968, 0.3576], ["Si", 0.9988, 0.7499, 0.3584], ["Si", 0.2573, 0.5053, 0.3539], ["Si", 0.5002, 0.2502, 0.3538], ["Si", 0.7524, 0.0031, 0.3531], ["Si", 0.4985, 0.7494, 0.3564], ["Si", 0.7517, 0.5013, 0.3569], ["Si", 0.125, 0.125, 0.3101], ["Si", 0.375, 0.375, 0.3101], ["Si", 0.125, 0.625, 0.3101], ["Si", 0.375, 0.875, 0.3101], ["Si", 0.625, 0.125, 0.3101], ["Si", 0.875, 0.375, 0.3101], ["Si", 0.625, 0.625, 0.3101], ["Si", 0.875, 0.875, 0.3101], ["Si", 0.0, 0.0, 0.2658], ["Si", 0.25, 0.25, 0.2658], ["Si", 0.0, 0.5, 0.2658], ["Si", 0.25, 0.75, 0.2658], ["Si", 0.5, 0.0, 0.2658], ["Si", 0.75, 0.25, 0.2658], ["Si", 0.5, 0.5, 0.2658], ["Si", 0.75, 0.75, 0.2658], ["Si", 0.125, 0.375, 0.2215], ["Si", 0.375, 0.125, 0.2215], ["Si", 0.125, 0.875, 0.2215], ["Si", 0.375, 0.625, 0.2215], ["Si", 0.625, 0.375, 0.2215], ["Si", 0.875, 0.125, 0.2215], ["Si", 0.625, 0.875, 0.2215], ["Si", 0.875, 0.625, 0.2215], ["Si", 0.0, 0.25, 0.1772], ["Si", 0.25, 0.0, 0.1772], ["Si", 0.0, 0.75, 0.1772], ["Si", 0.25, 0.5, 0.1772], ["Si", 0.5, 0.25, 0.1772], ["Si", 0.75, 0.0, 0.1772], ["Si", 0.5, 0.75, 0.1772], ["Si", 0.75, 0.5, 0.1772], ["Si", 0.125, 0.125, 0.1329], ["Si", 0.375, 0.375, 0.1329], ["Si", 0.125, 0.625, 0.1329], ["Si", 0.375, 0.875, 0.1329], ["Si", 0.625, 0.125, 0.1329], ["Si", 0.875, 0.375, 0.1329], ["Si", 0.625, 0.625, 0.1329], ["Si", 0.875, 0.875, 0.1329], ["Si", 0.9996, 0.0019, 0.087], ["Si", 0.248, 0.2519, 0.0871], ["Si", 0.9961, 0.5008, 0.0864], ["Si", 0.2464, 0.7585, 0.0908], ["Si", 0.5041, 0.9973, 0.0895], ["Si", 0.7522, 0.2477, 0.0881], ["Si", 0.5003, 0.5, 0.0886], ["Si", 0.7517, 0.7471, 0.086], ["Si", 0.1215, 0.3754, 0.0411], ["Si", 0.3798, 0.123, 0.0466], ["Si", 0.1313, 0.8836, 0.0431], ["Si", 0.3762, 0.6372, 0.0497], ["Si", 0.6273, 0.375, 0.0446], ["Si", 0.8772, 0.1251, 0.0411], ["Si", 0.6263, 0.8744, 0.0428], ["Si", 0.871, 0.6228, 0.0378], ["Si", 0.9801, 0.2672, 0.9944], ["Si", 0.2844, 0.9855, 0.9985], ["Si", 0.0257, 0.7391, 0.0008], ["Si", 0.2297, 0.5387, 0.0079], ["Si", 0.523, 0.2266, 0.0033], ["Si", 0.7284, 0.019, 0.9979], ["Si", 0.4806, 0.7674, 0.9999], ["Si", 0.7614, 0.468, 0.994], ["O", 0.0205, 0.6059, 0.6751], ["O", 0.4892, 0.4999, 0.8903], ["O", 0.977, 0.9725, 0.8861], ["Ti", 0.2942, 0.9756, 0.6815], ["O", 0.8592, 0.9311, 0.7835], ["Ti", 0.7004, 0.0489, 0.8858], ["O", 0.1012, 0.4131, 0.7467], ["O", 0.7627, 0.969, 0.9481], ["Ti", 0.4894, 0.1631, 0.6038], ["O", 0.3225, 0.2905, 0.7027], ["Ti", 0.9203, 0.2554, 0.6815], ["O", 0.8905, 0.3931, 0.5607], ["O", 0.2172, 0.2425, 0.784], ["O", 0.5774, 0.4684, 0.7552], ["O", 0.5346, 0.7096, 0.956], ["O", 0.3801, 0.3748, 0.4576], ["O", 0.8722, 0.8747, 0.4615], ["Ti", 0.3973, 0.4147, 0.9298], ["O", 0.867, 0.3808, 0.7163], ["Sc", 0.0385, 0.0127, 0.5628], ["Ti", 0.4899, 0.5697, 0.719], ["Ti", 0.7655, 0.181, 0.6041], ["Sc", 0.7545, 0.7568, 0.8081], ["Sc", 0.9318, 0.4873, 0.6308], ["O", 0.8027, 0.3258, 0.6366], ["O", 0.0439, 0.3023, 0.8471], ["O", 0.27, 0.0592, 0.9535], ["O", 0.0449, 0.3339, 0.6506], ["Sc", 0.2103, 0.2444, 0.6461], ["Sc", 0.2307, 0.0571, 0.8045], ["O", 0.004, 0.4208, 0.4849], ["O", 0.9514, 0.7521, 0.8344], ["O", 0.6652, 0.7657, 0.4865], ["O", 0.781, 0.5772, 0.5208], ["O", 0.3398, 0.258, 0.5993], ["Ti", 0.7315, 0.0296, 0.7711], ["O", 0.3238, 0.776, 0.7672], ["O", 0.4678, 0.2749, 0.9557], ["O", 0.2831, 0.703, 0.6257], ["O", 0.6183, 0.5163, 0.578], ["O", 0.0308, 0.2098, 0.9498], ["Sc", 0.6282, 0.6318, 0.9093], ["O", 0.6621, 0.3589, 0.8334], ["O", 0.5385, 0.2176, 0.7637], ["O", 0.1028, 0.6653, 0.759], ["O", 0.1266, 0.5351, 0.8486], ["O", 0.6227, 0.121, 0.4581], ["Ti", 0.4438, 0.7294, 0.6319], ["Sc", 0.0336, 0.1506, 0.8897], ["O", 0.4823, 0.7654, 0.5743], ["O", 0.2859, 0.7581, 0.4973], ["Ti", 0.9773, 0.4559, 0.8463], ["O", 0.4375, 0.0665, 0.5631], ["O", 0.1497, 0.8875, 0.8205], ["Ti", 0.476, 0.1968, 0.7064], ["O", 0.8524, 0.1007, 0.6552], ["O", 0.627, 0.824, 0.6531], ["O", 0.2145, 0.9778, 0.5485], ["Sc", 0.641, 0.4419, 0.6344], ["O", 0.3382, 0.4507, 0.7995], ["O", 0.2168, 0.132, 0.8659], ["Ti", 0.231, 0.7169, 0.7259], ["Sc", 0.4773, 0.8825, 0.7501], ["O", 0.8679, 0.3648, 0.9828], ["Sc", 0.7359, 0.3505, 0.8954], ["O", 0.2685, 0.334, 0.9095], ["O", 0.9843, 0.8156, 0.9581], ["O", 0.8661, 0.1267, 0.5635], ["O", 0.3769, 0.8708, 0.9878], ["O", 0.3284, 0.0244, 0.7348], ["O", 0.8364, 0.8795, 0.6886], ["Sc", 0.2671, 0.1571, 0.5449], ["O", 0.0138, 0.6066, 0.5885], ["O", 0.4191, 0.0914, 0.6585], ["O", 0.1264, 0.6324, 0.9878], ["Sc", 0.7295, 0.3498, 0.7698], ["Ti", 0.7001, 0.9664, 0.6662], ["Sc", 0.5268, 0.4832, 0.8246], ["Sc", 0.9601, 0.5465, 0.7357], ["O", 0.3255, 0.5085, 0.9686], ["O", 0.4176, 0.0291, 0.8111], ["O", 0.219, 0.2207, 0.4871], ["O", 0.7829, 0.2799, 0.4894], ["O", 0.7721, 0.5647, 0.6557], ["O", 0.562, 0.7107, 0.7307], ["Ti", 0.2611, 0.3879, 0.75], ["Sc", 0.3703, 0.8844, 0.5329], ["O", 0.679, 0.0919, 0.8249], ["O", 0.6201, 0.026, 0.7161], ["O", 0.0329, 0.0881, 0.8093], ["O", 0.4493, 0.9587, 0.4827], ["O", 0.6265, 0.1267, 0.9869], ["O", 0.5106, 0.5783, 0.6586], ["Sc", 0.0002, 0.9773, 0.6737], ["O", 0.872, 0.4601, 0.8895], ["O", 0.1534, 0.8489, 0.6917], ["O", 0.8054, 0.1807, 0.8948], ["O", 0.6252, 0.2705, 0.5813], ["Sc", 0.9633, 0.2528, 0.5217], ["O", 0.1695, 0.0687, 0.6536], ["Ti", 0.5146, 0.1564, 0.8223], ["O", 0.6356, 0.6355, 0.8395], ["Sc", 0.0077, 0.2454, 0.7746], ["O", 0.8948, 0.434, 0.7946], ["O", 0.791, 0.7059, 0.9213], ["O", 0.5395, 0.0908, 0.8909], ["Sc", 0.0953, 0.724, 0.6304], ["O", 0.5556, 0.5085, 0.4924], ["O", 0.9983, 0.0576, 0.4957], ["Sc", 0.7047, 0.409, 0.5332], ["Ti", 0.8613, 0.8476, 0.9179], ["O", 0.3176, 0.5595, 0.7202], ["O", 0.56, 0.2928, 0.6722], ["O", 0.3976, 0.8369, 0.6818], ["Sc", 0.9508, 0.548, 0.5311], ["O", 0.6843, 0.4766, 0.9475], ["O", 0.6315, 0.883, 0.784], ["O", 0.0973, 0.1898, 0.5674], ["O", 0.7547, 0.8952, 0.8673], ["Sc", 0.241, 0.3375, 0.8437], ["Sc", 0.7403, 0.7111, 0.6939], ["Sc", 0.6069, 0.6549, 0.5318], ["O", 0.0175, 0.1534, 0.7152], ["O", 0.6425, 0.0653, 0.6194], ["Sc", 0.3587, 0.1507, 0.9082], ["O", 0.8117, 0.1851, 0.7632], ["Sc", 0.1247, 0.7035, 0.8214], ["Ti", 0.9845, 0.9311, 0.8281], ["O", 0.8182, 0.6627, 0.7511], ["O", 0.0165, 0.8917, 0.615], ["O", 0.1154, 0.6177, 0.4634], ["O", 0.4229, 0.2708, 0.8507]]}, "structure_after_r2scan": {"lattice_angstrom": [[10.88, 0.0, 0.0], [0.0, 10.88, 0.0], [0.0, 0.0, 30.699]], "sites_fractional": [["Si", 0.9691, 0.9827, 0.4489], ["Si", 0.2708, 0.2717, 0.4407], ["Si", 0.0274, 0.5036, 0.4396], ["Si", 0.2244, 0.7168, 0.449], ["Si", 0.5148, 0.019, 0.4401], ["Si", 0.723, 0.2198, 0.4421], ["Si", 0.4835, 0.4702, 0.4441], ["Si", 0.7566, 0.7822, 0.4453], ["Si", 0.1332, 0.3736, 0.3943], ["Si", 0.3735, 0.126, 0.3976], ["Si", 0.1221, 0.8729, 0.4065], ["Si", 0.3747, 0.6224, 0.4031], ["Si", 0.6239, 0.3693, 0.3986], ["Si", 0.8732, 0.1205, 0.3998], ["Si", 0.6254, 0.8801, 0.3965], ["Si", 0.8685, 0.6229, 0.4052], ["Si", 0.9983, 0.2475, 0.3548], ["Si", 0.2451, 0.9955, 0.3568], ["Si", 0.9975, 0.7489, 0.3581], ["Si", 0.2563, 0.5041, 0.3532], ["Si", 0.4985, 0.2487, 0.3532], ["Si", 0.7507, 0.0012, 0.3527], ["Si", 0.4979, 0.7483, 0.3559], ["Si", 0.7502, 0.5001, 0.3563], ["Si", 0.125, 0.125, 0.3101], ["Si", 0.375, 0.375, 0.3101], ["Si", 0.125, 0.625, 0.3101], ["Si", 0.375, 0.875, 0.3101], ["Si", 0.625, 0.125, 0.3101], ["Si", 0.875, 0.375, 0.3101], ["Si", 0.625, 0.625, 0.3101], ["Si", 0.875, 0.875, 0.3101], ["Si", 0.0, 0.0, 0.2658], ["Si", 0.25, 0.25, 0.2658], ["Si", 0.0, 0.5, 0.2658], ["Si", 0.25, 0.75, 0.2658], ["Si", 0.5, 0.0, 0.2658], ["Si", 0.75, 0.25, 0.2658], ["Si", 0.5, 0.5, 0.2658], ["Si", 0.75, 0.75, 0.2658], ["Si", 0.125, 0.375, 0.2215], ["Si", 0.375, 0.125, 0.2215], ["Si", 0.125, 0.875, 0.2215], ["Si", 0.375, 0.625, 0.2215], ["Si", 0.625, 0.375, 0.2215], ["Si", 0.875, 0.125, 0.2215], ["Si", 0.625, 0.875, 0.2215], ["Si", 0.875, 0.625, 0.2215], ["Si", 0.0, 0.25, 0.1772], ["Si", 0.25, 0.0, 0.1772], ["Si", 0.0, 0.75, 0.1772], ["Si", 0.25, 0.5, 0.1772], ["Si", 0.5, 0.25, 0.1772], ["Si", 0.75, 0.0, 0.1772], ["Si", 0.5, 0.75, 0.1772], ["Si", 0.75, 0.5, 0.1772], ["Si", 0.125, 0.125, 0.1329], ["Si", 0.375, 0.375, 0.1329], ["Si", 0.125, 0.625, 0.1329], ["Si", 0.375, 0.875, 0.1329], ["Si", 0.625, 0.125, 0.1329], ["Si", 0.875, 0.375, 0.1329], ["Si", 0.625, 0.625, 0.1329], ["Si", 0.875, 0.875, 0.1329], ["Si", 0.0003, 0.0009, 0.0872], ["Si", 0.2484, 0.252, 0.0872], ["Si", 0.997, 0.5008, 0.0871], ["Si", 0.2484, 0.7571, 0.0899], ["Si", 0.5025, 0.9977, 0.088], ["Si", 0.7504, 0.2477, 0.0886], ["Si", 0.4992, 0.5017, 0.0881], ["Si", 0.7504, 0.7478, 0.0862], ["Si", 0.1222, 0.3759, 0.0419], ["Si", 0.3755, 0.1238, 0.0442], ["Si", 0.1311, 0.8824, 0.0425], ["Si", 0.3763, 0.637, 0.0468], ["Si", 0.6271, 0.3761, 0.0444], ["Si", 0.8741, 0.1234, 0.0423], ["Si", 0.6249, 0.8715, 0.0411], ["Si", 0.8712, 0.6221, 0.0391], ["Si", 0.9762, 0.2679, 0.9986], ["Si", 0.2776, 0.987, 0.9959], ["Si", 0.0265, 0.7335, 0.002], ["Si", 0.2298, 0.5353, 0.0061], ["Si", 0.5277, 0.2238, 0.0039], ["Si", 0.7299, 0.0166, 0.9974], ["Si", 0.4764, 0.7715, 0.9969], ["Si", 0.7647, 0.4694, 0.9952], ["O", 0.0077, 0.5957, 0.6726], ["O", 0.5121, 0.4732, 0.8891], ["O", 0.9995, 0.969, 0.8889], ["Ti", 0.2811, 0.9675, 0.6769], ["O", 0.8638, 0.9266, 0.7778], ["Ti", 0.7001, 0.0473, 0.882], ["O", 0.1006, 0.4037, 0.7448], ["O", 0.7644, 0.9717, 0.946], ["Ti", 0.4793, 0.1605, 0.6013], ["O", 0.3153, 0.2897, 0.7018], ["Ti", 0.8872, 0.2374, 0.685], ["O", 0.8818, 0.385, 0.5598], ["O", 0.2175, 0.2287, 0.7825], ["O", 0.5756, 0.4569, 0.7499], ["O", 0.5253, 0.713, 0.9519], ["O", 0.376, 0.3706, 0.4571], ["O", 0.8703, 0.8727, 0.4618], ["Ti", 0.4039, 0.4038, 0.9293], ["O", 0.8574, 0.3804, 0.717], ["Sc", 0.0349, 0.0064, 0.5618], ["Ti", 0.4837, 0.5584, 0.7159], ["Ti", 0.757, 0.1699, 0.6017], ["Sc", 0.7587, 0.7446, 0.8047], ["Sc", 0.9175, 0.4701, 0.6286], ["O", 0.784, 0.3112, 0.6373], ["O", 0.0693, 0.2681, 0.8633], ["O", 0.2511, 0.0554, 0.9486], ["O", 0.0187, 0.3203, 0.6503], ["Sc", 0.169, 0.2303, 0.6306], ["Sc", 0.231, 0.0248, 0.8018], ["O", 0.9971, 0.4177, 0.4833], ["O", 0.9397, 0.7474, 0.8302], ["O", 0.663, 0.7618, 0.4856], ["O", 0.7733, 0.571, 0.5202], ["O", 0.3311, 0.2502, 0.5953], ["Ti", 0.7302, 0.0103, 0.7643], ["O", 0.3145, 0.7815, 0.7636], ["O", 0.4805, 0.2673, 0.9537], ["O", 0.2727, 0.6894, 0.6247], ["O", 0.6089, 0.5091, 0.5755], ["O", 0.0285, 0.1993, 0.9564], ["Sc", 0.6295, 0.6344, 0.9088], ["O", 0.6572, 0.3598, 0.8268], ["O", 0.5217, 0.2058, 0.7579], ["O", 0.0972, 0.659, 0.7564], ["O", 0.101, 0.5111, 0.8407], ["O", 0.6179, 0.1203, 0.4575], ["Ti", 0.4342, 0.7183, 0.6293], ["Sc", 0.0988, 0.1185, 0.9063], ["O", 0.471, 0.7575, 0.5724], ["O", 0.2849, 0.7529, 0.4951], ["Ti", 0.9765, 0.4023, 0.8501], ["O", 0.4325, 0.0629, 0.5594], ["O", 0.1417, 0.8692, 0.823], ["Ti", 0.4524, 0.188, 0.7011], ["O", 0.8422, 0.0855, 0.6511], ["O", 0.6162, 0.8049, 0.6486], ["O", 0.2085, 0.973, 0.5459], ["Sc", 0.6256, 0.43, 0.6311], ["O", 0.3413, 0.4338, 0.8011], ["O", 0.2475, 0.1021, 0.8621], ["Ti", 0.2252, 0.7135, 0.7237], ["Sc", 0.4747, 0.8766, 0.7459], ["O", 0.8715, 0.3685, 0.9831], ["Sc", 0.7027, 0.3638, 0.8926], ["O", 0.2852, 0.3107, 0.908], ["O", 0.9812, 0.8099, 0.9593], ["O", 0.8654, 0.1225, 0.5622], ["O", 0.3773, 0.8794, 0.9832], ["O", 0.3109, 0.0226, 0.7295], ["O", 0.8223, 0.8671, 0.6857], ["Sc", 0.2666, 0.1499, 0.5402], ["O", 0.0064, 0.5933, 0.5873], ["O", 0.4055, 0.0783, 0.6538], ["O", 0.1271, 0.6297, 0.9856], ["Sc", 0.7284, 0.3277, 0.7662], ["Ti", 0.6846, 0.9498, 0.6614], ["Sc", 0.5299, 0.4838, 0.8197], ["Sc", 0.9623, 0.538, 0.7312], ["O", 0.3205, 0.4993, 0.9649], ["O", 0.4238, 0.0022, 0.8006], ["O", 0.2081, 0.2206, 0.485], ["O", 0.7807, 0.2746, 0.488], ["O", 0.7586, 0.5514, 0.6533], ["O", 0.555, 0.7005, 0.7274], ["Ti", 0.2608, 0.3809, 0.7496], ["Sc", 0.3665, 0.8802, 0.53], ["O", 0.6834, 0.0935, 0.8166], ["O", 0.602, 0.9995, 0.7113], ["O", 0.0414, 0.0694, 0.8033], ["O", 0.4417, 0.9594, 0.4803], ["O", 0.6257, 0.1207, 0.9869], ["O", 0.497, 0.5652, 0.6556], ["Sc", 0.9876, 0.9663, 0.6708], ["O", 0.8542, 0.4516, 0.8834], ["O", 0.1414, 0.8388, 0.6885], ["O", 0.7542, 0.1929, 0.8971], ["O", 0.6179, 0.263, 0.5779], ["Sc", 0.9546, 0.2478, 0.5182], ["O", 0.1543, 0.0552, 0.6476], ["Ti", 0.5137, 0.1352, 0.8131], ["O", 0.6317, 0.6358, 0.8375], ["Sc", 0.028, 0.2268, 0.7692], ["O", 0.9035, 0.3477, 0.7989], ["O", 0.7848, 0.7224, 0.9138], ["O", 0.5355, 0.0423, 0.8851], ["Sc", 0.0853, 0.713, 0.6277], ["O", 0.5516, 0.5027, 0.4906], ["O", 0.9967, 0.0557, 0.4951], ["Sc", 0.6943, 0.4028, 0.5303], ["Ti", 0.8699, 0.8567, 0.9181], ["O", 0.3131, 0.5542, 0.722], ["O", 0.5389, 0.2773, 0.6643], ["O", 0.3864, 0.8284, 0.6785], ["Sc", 0.9426, 0.5407, 0.53], ["O", 0.6886, 0.4894, 0.9491], ["O", 0.6351, 0.8702, 0.7797], ["O", 0.0989, 0.187, 0.5692], ["O", 0.7949, 0.916, 0.8605], ["Sc", 0.2523, 0.3055, 0.8425], ["Sc", 0.7323, 0.6968, 0.6915], ["Sc", 0.6006, 0.6491, 0.5296], ["O", 0.0083, 0.14, 0.711], ["O", 0.6329, 0.0544, 0.6157], ["Sc", 0.3846, 0.1304, 0.9059], ["O", 0.7806, 0.1666, 0.7382], ["Sc", 0.1044, 0.6866, 0.8205], ["Ti", 0.9767, 0.9283, 0.8294], ["O", 0.8146, 0.646, 0.7495], ["O", 0.0053, 0.8799, 0.6115], ["O", 0.113, 0.615, 0.4618], ["O", 0.4358, 0.2402, 0.8493]]}, "definitions": "The barrier for holes is the channel's valence edge less the insulator's, and that for electrons is the insulator's conduction edge less the channel's. By our own rule, the glass's valence edge passes over one filled level for every 20 anions, which in oxides usually puts it 0.2 to 0.7 eV under the highest, and with nitrogen can put it further. Its conduction edge passes over up to as many empty levels that are spread over fewer than ten atoms.", "run_times": ["r²SCAN and HSE06 on the channel's crystal in our DFT code (8 atoms): 26 s on 16 vCPUs (Intel Xeon).", "melt, quench and vibrations of the glass with PET-MAD, 6 runs (108 atoms): 1,281 to 2,616 s each on 4 vCPUs (AMD EPYC, Intel Xeon).", "r²SCAN relaxation of the glass in our DFT code, 6 runs (108 atoms): 129 to 663 s each on 16 vCPUs (AMD EPYC, Intel Xeon).", "levels of the glass in our DFT code, once with HSE06 and twice with dielectric-dependent PBE0, 6 runs (108 atoms): 391 to 522 s each on 16 vCPUs (AMD EPYC, Intel Xeon).", "melt and quench of the insulator on the channel with PET-MAD, 10 runs (220 atoms): 527 to 1,508 s each on 16 vCPUs (AMD EPYC, Intel Xeon).", "r²SCAN relaxation of the stack in our DFT code, 10 runs (220 atoms): 136 to 450 s each on 16 vCPUs (AMD EPYC, Intel Xeon)."]}